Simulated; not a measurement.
{"formula": "LiAlI4", "space_group": "I-4", "property": "band gap under pressure", "method": {"name": "r²SCAN+rVV10, from cells of slightly less and more volume with the shape and atoms relaxed, at 0 K", "program": "dft", "known_error": "In our tests of r²SCAN on nine mostly stiff crystals without moments, the gap's dE/d ln V was on average 1.0 eV from the measured one and its dE/dP 7 meV per GPa, though a soft crystal's error per GPa can be many times that."}, "notes": ["The slopes leave out spin–orbit coupling, which can change them.", "The remaining notes are on the crystal's structure and ground state.", "The gap of a halide in r²SCAN+rVV10 is typically 25 to 35% too narrow, by our tests.", "With spin–orbit coupling a gap in r²SCAN+rVV10 is usually too narrow, so it needn't be nearer the real one than the gap without."], "structure": {"cell": {"a": 6.295, "c": 11.6}, "sites": [["Li", "2a", 0, 0, 0], ["Al", "2c", 0, 0.5, 0.25], ["I", "8g", 0.226, 0.2514, 0.3734]], "relaxed_in": "r²SCAN+rVV10", "starting_structure": "a calculated one, made by putting other elements into a structure from the Materials Project or the Crystallography Open Database and relaxing it with the learned potential PET-OMat"}, "values": {"gap_slope_with_pressure_meV_per_GPa": -178, "gap_slope_with_log_volume_eV": 1.69, "least_direct_gap_slope_with_log_volume_eV": 1.29, "hydrostatic_bulk_modulus_GPa": 9.5}, "ground_state": {"method": "r²SCAN+rVV10", "program": "dft", "energy_above_hull_meV_per_atom": 6, "band_gap_eV": 4.02, "band_gap_with_spin_orbit_eV": 3.78, "magnetic_order": "none"}, "notes_on_the_results": {"notes": ["With 2% less and more volume (steps of 0.02 in ln V), and the shape and atoms relaxed, the pressure changes by +0.20 and −0.18 GPa, which is a bulk modulus of 9.5 GPa. Each 1% of volume changes a by 0.49% and c by 0.01%.", "The r²SCAN+rVV10 gap changes by −34 meV when squeezed and by +33 meV when stretched, so dE/d ln V is 1.69 eV and dE/dP is −178.5 meV per GPa.", "The least direct gap changes by −26 meV when squeezed and by +26 meV when stretched, so its dE/d ln V is 1.29 eV and its dE/dP is −135.8 meV per GPa.", "The remaining notes are on the crystal's structure and ground state.", "The crystal lies 6 meV per atom above another structure of this formula, one built by analogy with a form of LiGaI₄, in space group P2_1/c."]}, "run_times": {"this_property": ["r²SCAN+rVV10 relaxation in a fixed cell, 5 runs (6 atoms, 200 k-points): from 7 s (1 step) to 16 s (3 steps) on 16 vCPUs (Intel Xeon), summing to 55 s.", "r²SCAN+rVV10 single point with band energies, 3 runs (6 atoms, 36 k-points): from 12 s (bands at 37 k-points) to 13 s (bands at 38 k-points) on 4 vCPUs (Intel Xeon), summing to 38 s.", "Together these used 17 vCPU-minutes."]}}